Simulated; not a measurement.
{"formula": "HgCr2S4", "space_group": "Fd-3m", "property": "magnetic ordering temperature, exchange couplings and magnons", "method": {"name": "r²SCAN fit to collinear orders' energies, with a classical Monte Carlo", "program": "The DFT code and UppASD 6.0.2", "known_error": "On insulators in our tests, it came within a quarter of the measured ordering temperature for 8 of 17, and was mostly too high."}, "notes": ["The couplings are from the energies of collinear orders, with the relaxed crystal held. 10 runs were made, in cells of up to 28 atoms. The k-meshes have 32 to 64 points.", "The magnons are from linear spin-wave theory without anisotropy.", "The Curie–Weiss temperature is much rougher than an ordering temperature, and can have the wrong sign where couplings compete.", "A coupling's neighbours are the number of such pairs that an atom of its first site has, on average.", "With the same couplings, quantum spins S would have mean-field and Curie–Weiss temperatures (S + 1)/S times as large as these classical ones.", "For Cr, Mn, Fe and Ni, r²SCAN's couplings are about 1.2 to 2.2 times too strong (judging by Alaei et al., arXiv:2504.15764). Classical spins order too low, which partly hides that in the temperature.", "The values leave out spin–orbit coupling.", "The remaining notes are on the crystal's structure and ground state.", "r²SCAN can choose the wrong magnetic order, or give one to a crystal that really has none."], "caution": "The crystal's structure or ground state is in some doubt; see the notes after the results.", "structure": {"origin_choice": 2, "cell": {"a": 10.295}, "sites": [["Hg", "8a", 0.125, 0.125, 0.125], ["Cr", "16d", 0.5, 0.5, 0.5], ["S", "32e", 0.2658, 0.2658, 0.2658]], "relaxed_in": "r²SCAN", "starting_structure": "a calculated one from the Materials Project"}, "values": {"curie_temperature_K": 117, "mean_field_temperature_K": 245, "curie_weiss_temperature_K": 245, "model_keeps_the_order": true, "magnon_bandwidth_meV": 67, "spin_wave_stiffness_meV_Å2": 32, "exchange_stiffness_pJ_per_m": 0.57, "mean_spins_with_what_they_induce_μB": {"Cr": 3.0}, "chief_couplings": [{"pair": "Cr–Cr", "distance_Å": 3.64, "neighbours": 6, "J_meV": 13.0}, {"pair": "Cr–Cr", "distance_Å": 6.3, "neighbours": 12, "J_meV": -0.23}, {"pair": "Cr–Cr", "distance_Å": 7.28, "neighbours": 12, "J_meV": -1.0}]}, "measured": ["The measured magnetic order is antiferromagnetic, in a spiral pattern, from susceptibility and heat capacity, on a single crystal, at low temperature (Tsurkan et al., arXiv:cond-mat/0603348, 2006).", "The measured Néel temperature is 22 K, from the heat capacity, on a single crystal (Tsurkan et al., arXiv:cond-mat/0603348, 2006).", "The measured Weiss temperature is 140 K, by magnetic susceptibility, on polycrystals and single crystals (Tsurkan et al., arXiv:cond-mat/0603348, 2006).", "A real order can be non-collinear, or repeat over a longer distance than any of the few arrangements that are calculated.", "A measured Weiss temperature is the intercept of a fit, and depends on the range that is fitted and on the crystal field as well as on the exchange.", "Measured: Curie-Weiss temperature 142 K (spinel)."], "ground_state": {"method": "r²SCAN", "program": "dft", "energy_above_hull_meV_per_atom": 0, "magnetic_order": "ferromagnetic"}, "notes_on_the_results": {"notes": ["They are fitted to E = −Σ J e·e over pairs of unit vectors, so a positive J favours parallel spins. There are 4 couplings, out to 7.3 Å, which take in those of longer bonds. The fit misses the energies by 0.31 meV per spin, where those energies span 50 meV per spin.", "All of one atom's couplings add up to: Cr +63.3 meV.", "In the model this order is stable against every small turn, so no spiral, canting or other order lies lower.", "The remaining notes are on the crystal's structure and ground state.", "The gap depends on the magnetic order: on the k-points of the final runs in r²SCAN, an order with opposed spins at +12.2 meV per Cr has a gap about 0.8 eV wider than the given order's.", "Without a U, the gap in r²SCAN of a compound with moments on an open d shell can be several times too narrow."]}, "run_times": {"this_property": ["r²SCAN single point, 8 runs (spin-polarised): from 13 s (14 atoms, 4×4×4 k-mesh) to 39 s (28 atoms, 36 k-points) on 4 vCPUs (AMD EPYC), summing to 3.7 min.", "r²SCAN single point, 2 runs (28 atoms, 32 k-points, spin-polarised): 17 to 35 s each on 16 vCPUs.", "UppASD, classical Heisenberg Monte Carlo temperature scan with the model's ground state and spin waves (4 spins and 60 couplings per cell, supercells of some thousands of spins): 23 s on 16 vCPUs (AMD EPYC).", "Together these used 35 vCPU-minutes."]}}